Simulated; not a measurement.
{"material": "amorphous As₅Se₉₅", "nominal_atomic_percent": {"As": 5.0, "Se": 95.0}, "how_its_cells_were_made": "A learned potential (a NEP) cooled 6 melts of about 99 atoms (starting temperature 1200 K) at 0.7 K/ps, under 0.3 GPa, and another, PET-MAD, annealed them. VASP, in r²SCAN+rVV10 without spin, then relaxed each glass's atoms and volume at 0 K. The melts were cooled under a load, which was chosen to bring six trial glasses near their measured densities. So fast a quench leaves more disorder than a real glass has, and the composition may really crystallise or unmix.", "cell": "Number 5 of 6. One cell's values scatter about the glass's.", "atoms_in_the_cell": {"As": 4, "Se": 94}, "structure": {"method": "A learned potential's quench, last relaxed in r²SCAN+rVV10 by our DFT code.", "cubic_cell_side_angstrom": 14.488, "positions_angstrom": {"As": [[3.81, 1.05, 8.8], [9.35, 1.98, 4.94], [2.4, 5.66, 3.25], [6.91, 8.04, 2.06]], "Se": [[1.66, 0.27, 5.87], [6.21, 5.27, 14.19], [2.81, 10.95, 0.12], [9.53, 4.38, 4.94], [0.05, 0.34, 7.59], [4.68, 11.81, 13.66], [0.12, 8.61, 14.48], [2.19, 8.9, 13.46], [3.74, 0.64, 3.26], [5.08, 7.12, 0.78], [0.9, 12.06, 11.68], [9.85, 2.0, 11.93], [7.3, 1.34, 6.17], [1.79, 9.14, 3.72], [1.14, 10.56, 5.5], [1.85, 14.08, 12.55], [8.61, 7.67, 11.61], [8.09, 10.87, 11.44], [1.23, 9.1, 7.34], [13.42, 5.84, 2.2], [12.34, 7.72, 11.66], [12.63, 0.46, 10.8], [2.4, 7.12, 10.39], [12.74, 6.83, 7.5], [1.87, 5.51, 8.81], [7.6, 14.01, 9.41], [9.11, 7.65, 9.31], [3.48, 2.66, 14.21], [7.49, 14.13, 0.2], [11.01, 14.39, 14.16], [4.34, 9.69, 8.4], [5.57, 12.52, 6.56], [1.32, 3.53, 2.72], [7.42, 13.14, 11.57], [12.9, 4.97, 0.1], [1.78, 3.5, 10.07], [12.93, 3.2, 8.89], [1.65, 11.94, 9.5], [9.43, 10.06, 2.97], [3.97, 8.48, 4.39], [5.37, 13.39, 8.77], [7.33, 9.34, 0.09], [0.51, 4.31, 5.96], [4.59, 10.5, 10.55], [9.42, 2.71, 9.73], [14.36, 12.56, 8.08], [11.05, 3.63, 0.7], [4.4, 4.44, 12.95], [7.96, 5.8, 8.38], [10.96, 13.77, 9.5], [6.81, 6.84, 4.97], [14.12, 3.48, 10.96], [9.4, 12.89, 5.32], [13.91, 12.53, 2.23], [11.05, 1.34, 6.51], [11.0, 4.41, 9.3], [5.53, 2.64, 9.22], [12.8, 13.73, 12.78], [8.26, 2.97, 13.38], [1.38, 3.53, 0.36], [13.01, 9.39, 3.16], [6.16, 6.82, 7.22], [11.43, 11.54, 9.93], [11.86, 9.72, 5.32], [10.35, 11.21, 11.99], [11.8, 7.67, 2.21], [10.57, 13.64, 3.48], [8.4, 4.34, 2.77], [7.3, 0.26, 2.45], [5.47, 13.55, 3.31], [12.67, 4.26, 5.33], [11.78, 1.45, 1.28], [5.86, 4.8, 4.06], [6.25, 10.36, 7.2], [12.79, 12.98, 4.21], [9.05, 6.03, 1.34], [5.24, 8.52, 11.9], [5.3, 9.8, 2.97], [11.0, 7.76, 6.04], [6.52, 1.39, 13.42], [7.91, 11.21, 4.35], [13.64, 8.77, 8.38], [4.79, 6.82, 10.46], [12.57, 1.99, 4.83], [9.08, 10.86, 0.82], [6.21, 3.26, 7.01], [2.64, 14.3, 1.3], [10.5, 6.65, 12.63], [3.43, 1.7, 6.56], [12.95, 9.51, 13.05], [4.06, 13.69, 12.09], [0.37, 0.16, 1.59], [3.71, 4.77, 5.06], [0.83, 6.43, 4.95]]}}, "density": {"method": "The volume that VASP's r²SCAN+rVV10 gave after the learned potential's quench.", "known_error": "It was about 4% under the measured density in 32 chalcogenide glasses and films.", "g_per_cm3": 4.22}, "thermal_conductivity": {"method": "Calculated by the harmonic theory of Allen and Feldman, in r²SCAN+rVV10 without spin, by our plane-wave PAW DFT code. That relaxed the cell's atoms again at its volume, to 0.003 eV/Å, and found its force constants by perturbation theory, at 300 eV and Γ. They were interpolated to 4×4×4 wavevectors, with the long-ranged forces of the Born charges. A mode's diffusivity sums its couplings to the others by the heat flux, and we gave that sum's delta function a Gaussian's standard deviation of 0.35 meV, which is four spacings of the lower half of the modes. The modes have Bose–Einstein statistics, and the structure is frozen at every temperature. Anharmonicity, the long free paths of sound waves, any electrons' heat and a film's interfaces are left out.", "known_error": "It usually reads low, and it failed its check on changes. For about 35 chalcogenide glasses and films at room temperature, it gave a median of about 0.75 of the measured value, and 0.6 to 1.15 for eight in ten. Most bulk selenides read about 0.7, as did Ge₂Sb₂Te₅, the best-measured film, while one laboratory's films and two Te-rich glasses mostly read high. It followed the changes among bulk Ge–Ga–Se glasses, but among like tellurides it did worse than assuming none. Other temperatures are unchecked, and many such glasses soften or crystallise below 600 K.", "at_300_k_w_per_m_k": 0.139, "along_x_y_and_z_at_300_k_w_per_m_k": [0.179, 0.125, 0.113], "by_temperature_w_per_m_k": {"100 K": 0.129, "150 K": 0.135, "200 K": 0.137, "250 K": 0.138, "300 K": 0.139, "400 K": 0.14, "500 K": 0.14, "600 K": 0.14}}, "dielectric_response": {"method": "Perturbation theory in r²SCAN+rVV10 by our DFT code, on one shifted k-point, with the ions' part from the harmonic modes at Γ. One soft mode can dominate that part in a cell.", "known_error": "These weren't checked against measurements, and defect levels in a quenched cell's gap can inflate them. In 99 chalcogenide cells the electronic constant was a median 6% above that of a method in VASP, and the static one 9%. In this cell, the program warned that the k-points may be too few for this response.", "electronic_dielectric_constant": 7.81, "static_dielectric_constant": 11.0, "mean_born_charges_e": {"As": 1.98, "Se": -0.08}}, "run_times": ["r²SCAN+rVV10 relaxation, perturbation theory with a field and Allen–Feldman sums in our DFT code (98 atoms): 1,184 s on 16 vCPUs (AMD EPYC)."]}